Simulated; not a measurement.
{"title": "SiHCl₃(g) → SiCl₃* + H*, at two neighbouring atoms of a step's edge (bare Si and bare Si) on otherwise H-covered Si(001)-2×1 with unrebonded SB steps", "sort": "dissociative adsorption", "process": "epitaxy on Si from the vapour, or its doping, pretreatment or contamination", "equation": "SiHCl₃(g) → SiCl₃* + H*", "surface": "H-covered Si(001)-2×1 with unrebonded SB steps: a strip of the top layer, three dimers long, that repeats every eight surface spacings. The steps cross its dimer rows, and each atom of their edges keeps a dangling bond. Each dangling bond bears H, except at the reacting site. The site is two neighbouring atoms of a step's edge (Si and Si), which are bare. What it costs to uncover a site isn't counted. In the equation, * marks a group on the surface.", "molecules": ["trichlorosilane"], "series": [{"series": "dissociative adsorption, as the face changes (reaction: SiHCl₃(g) → SiCl₃* + H*; crystal: Si; cover of the other sites: H)", "what_changes": "the face", "here": "(001)-2×1 with unrebonded SB steps, at two neighbouring atoms of a step's edge (bare Si and bare Si)"}, {"series": "dissociative adsorption, as the reaction changes (crystal: Si; face: (001)-2×1 with unrebonded SB steps; cover of the other sites: H; at two neighbouring atoms of a step's edge (bare Si and bare Si))", "what_changes": "the reaction", "here": "SiHCl₃(g) → SiCl₃* + H*"}], "method": {"slab": "The slab has 7 atomic layers, and was built at the bulk's r²SCAN+rVV10 lattice constants. Its lowest two layers are held, as is the underside's ending of H. The top's reconstruction and cover were chosen, and weren't tested against others. For this record DFT relaxed all but the 128 held atoms of the slab's 302 (Si₂₀₄H₉₈), in a periodic cell of 15.37 by 30.75 Å at 90° (4.73 nm²) that is 25 Å high.", "dft": "Plane-wave PAW DFT in our DFT code, with a cutoff of 510 eV (around which the plane waves fade out), the single k-point (0.25, 0.25), Gaussian smearing of 0.02 eV and a dipole correction. Each gas is one molecule in a box, at the same cutoff. Structures were converged on r²SCAN+rVV10's own forces, to 0.03 eV/Å unless a doubt says otherwise, by our optimiser, in which a learned potential only chooses the next point. Each energy is then a single point with a search for lower electronic states, magnetic ones included. The values in HSE06-D3(BJ), rev-vdW-DF2 and RPBE are such single points on r²SCAN+rVV10's structures, and not those methods' own minima or saddles. RPBE has no dispersion term, so can put a state that dispersion binds, as it does a large adsorbed molecule, far too high.", "search": "Paths were searched with the potential PET-MAD (PET-MAD-S 1.6, learned from r²SCAN without spin), with D3(BJ) added. From 2 choices of reacting atoms it relaxed 96 poses with the bonds half made, tried to climb from 2 of them to saddles, and drove the bonds from 10 other starts, and found 10 paths, repeats included. DFT puts this surface lowest with parallel spins on its two bare atoms, but the potential knows no spin and searched on the closed shell's structure, so a radical's route could have been missed. One of the lowest paths was then tried in DFT. Each saddle has a negative curvature in DFT, and was followed down on both sides. A lower path, or another reaction altogether, may exist. Any barrier between the gas and the path's start wasn't searched for in DFT.", "zero_point_terms": "They are harmonic, from the vibrations of 14 atoms at and around the reacting bonds, with all the others held. Each is for r²SCAN+rVV10's own states, and needn't suit a method whose value is between others."}, "known_errors": ["This sort of step missed our check against measurements. Against 3 measured activation energies of hydrides' and HCl's sticking on Si(001) and Ge(001), with zero-point terms added and the lowest of our mechanisms for each, r²SCAN+rVV10 was off by 0.33 eV on average (98% of their mean size), and too low in each. On the same structures the error was 0.26 eV (77%) in HSE06-D3(BJ), 0.21 eV (62%) in rev-vdW-DF2, 0.19 eV (57%) in RPBE. An apparent activation energy of sticking is only a rough measure of the saddle's energy from the gas.", "In 94 random steps of this kind, a second search with two to four times the tries found a path more than 0.1 eV lower, or one with no barrier, in 6, where barriers averaged 1.0 eV. Six slower ones hadn't ended, and neither search can find a mechanism that wasn't among its routes.", "On our structures, mostly of non-metals, VASP's single points repeated 133 of r²SCAN+rVV10's barriers to 0.008 eV on average (1% of their mean size), and 159 reaction energies to 0.012 eV (1%). A finer k-mesh moved such values by under 0.01 eV on average (under 1%), and by 0.17 eV at most.", "Energies are electronic ones, extrapolated to no smearing, with no zero-point, thermal or entropy terms and no spin–orbit coupling. They hold for this slab and coverage, and the slab's size wasn't varied for this case."], "doubts": ["Some of these results are doubtful; see the notes after them."], "reacting_bonds": {"site_and_mechanism": "SiCl₃ goes to a surface Si atom and H to the other", "bonds_to_form": ["Si303–Si27", "H307–Si28"], "bonds_to_break": ["Si303–H307"]}, "outcome": "One saddle was found on the path.", "values": [{"quantity": "barrier", "definition": "The energy of the saddle less that of the path's start.", "eV": {"r²SCAN+rVV10": 0.5, "HSE06-D3(BJ)": 0.45, "rev-vdW-DF2": 0.27, "RPBE": 0.62}, "agreement": "The slab's 3 methods with dispersion span 0.23 eV, or 46% of r²SCAN+rVV10's value.", "zero_point_term_to_add_eV": {"r²SCAN+rVV10": -0.08}}, {"quantity": "saddle's energy from the gas", "definition": "The energy of the saddle less that of the reactants apart. It's negative where the saddle lies below the gas's level.", "eV": {"r²SCAN+rVV10": 0.12, "HSE06-D3(BJ)": -0.12, "rev-vdW-DF2": -0.11, "RPBE": 0.9}, "agreement": "The slab's 3 methods with dispersion disagree on the sign, and span 0.24 eV, or 200% of r²SCAN+rVV10's value. RPBE, without dispersion, has the same sign as r²SCAN+rVV10.", "zero_point_term_to_add_eV": {"r²SCAN+rVV10": -0.07}}, {"quantity": "reverse barrier", "definition": "The energy of the saddle less that of the path's end.", "eV": {"r²SCAN+rVV10": 2.31, "HSE06-D3(BJ)": 2.34, "rev-vdW-DF2": 2.11, "RPBE": 2.06}, "agreement": "The slab's 3 methods with dispersion span 0.23 eV, or 10% of r²SCAN+rVV10's value.", "zero_point_term_to_add_eV": {"r²SCAN+rVV10": -0.09}}, {"quantity": "largest rise", "definition": "Each method's own largest rise from one state to a later one, between the reactants and the products, among the states that it calculated. In r²SCAN+rVV10 it's from the path's start to the saddle.", "eV": {"r²SCAN+rVV10": 0.5, "HSE06-D3(BJ)": 0.45, "rev-vdW-DF2": 0.27, "RPBE": 0.9}, "agreement": "The slab's 3 methods with dispersion span 0.23 eV, or 46% of r²SCAN+rVV10's value.", "zero_point_term_to_add_eV": {"r²SCAN+rVV10": -0.08}}, {"quantity": "adsorption energy", "definition": "The energy of the path's start less that of the reactants apart. It's negative where the gas binds, before it reacts. Only places near the reacting sites were searched.", "eV": {"r²SCAN+rVV10": -0.38, "HSE06-D3(BJ)": -0.57, "rev-vdW-DF2": -0.38, "RPBE": 0.28}, "agreement": "The slab's 3 methods with dispersion agree on the sign, and span 0.19 eV, or 50% of r²SCAN+rVV10's value. RPBE, without dispersion, has the opposite sign to r²SCAN+rVV10.", "zero_point_term_to_add_eV": {"r²SCAN+rVV10": 0.01}}, {"quantity": "reaction energy", "definition": "The energy of the path's end less that of the reactants apart. It's negative where the step releases energy. The product is the minimum in which this path ends, and may not be the lowest.", "eV": {"r²SCAN+rVV10": -2.18, "HSE06-D3(BJ)": -2.46, "rev-vdW-DF2": -2.22, "RPBE": -1.15}, "agreement": "The slab's 3 methods with dispersion agree on the sign, and span 0.28 eV, or 13% of r²SCAN+rVV10's value. RPBE, without dispersion, has the same sign as r²SCAN+rVV10.", "zero_point_term_to_add_eV": {"r²SCAN+rVV10": 0.02}}], "rate_constants": {"about": "log₁₀ of rates in s⁻¹ over one saddle at one site, by harmonic transition-state theory. Each takes its method's energies, and r²SCAN+rVV10's quantum vibrations of the atoms that the zero-point terms cover, with those under 50 cm⁻¹ raised to that. The spread is that of the methods with dispersion. It isn't the whole error, since tunnelling, other paths, anharmonic motion and the other atoms' entropy are left out. None is given where a barrier is too low for the theory, or from a molecule that the method binds by under 3kT. They haven't been checked against measurements, and aren't rates of growth or etching.", "tables": [{"of": "From the gas over the saddle. It's for a free site and an ideal gas at 1 Torr, and holds while adsorbed molecules mostly desorb again. None is given where they would mostly fill the site.", "rates": [{"celsius": 400, "log10_per_second": {"r²SCAN+rVV10": 0.5, "HSE06-D3(BJ)": 2.3, "rev-vdW-DF2": 2.2, "RPBE": -5.4}, "spread_in_decades": 1.8}, {"celsius": 600, "log10_per_second": {"r²SCAN+rVV10": 0.8, "HSE06-D3(BJ)": 2.2, "rev-vdW-DF2": 2.2, "RPBE": -3.7}, "spread_in_decades": 1.4}, {"celsius": 800, "log10_per_second": {"r²SCAN+rVV10": 1.1, "HSE06-D3(BJ)": 2.2, "rev-vdW-DF2": 2.2, "RPBE": -2.6}, "spread_in_decades": 1.1}, {"celsius": 1000, "log10_per_second": {"r²SCAN+rVV10": 1.3, "HSE06-D3(BJ)": 2.2, "rev-vdW-DF2": 2.2, "RPBE": -1.8}, "spread_in_decades": 0.9}]}, {"of": "From the path's start over the saddle. The molecule can desorb instead, so this doesn't rank gases by how readily they react.", "rates": [{"celsius": 400, "log10_per_second": {"r²SCAN+rVV10": 9.0, "HSE06-D3(BJ)": 9.4, "rev-vdW-DF2": 10.7, "RPBE": null}, "spread_in_decades": 1.7}, {"celsius": 600, "log10_per_second": {"r²SCAN+rVV10": 9.8, "HSE06-D3(BJ)": 10.1, "rev-vdW-DF2": 11.1, "RPBE": null}, "spread_in_decades": 1.3}, {"celsius": 800, "log10_per_second": {"r²SCAN+rVV10": 10.3, "HSE06-D3(BJ)": 10.5, "rev-vdW-DF2": 11.4, "RPBE": null}, "spread_in_decades": 1.1}, {"celsius": 1000, "log10_per_second": {"r²SCAN+rVV10": 10.6, "HSE06-D3(BJ)": 10.8, "rev-vdW-DF2": 11.5, "RPBE": null}, "spread_in_decades": 0.9}]}, {"of": "Backwards from the path's end over the saddle.", "rates": [{"celsius": 400, "log10_per_second": {"r²SCAN+rVV10": -3.2, "HSE06-D3(BJ)": -3.4, "rev-vdW-DF2": -1.7, "RPBE": -1.3}, "spread_in_decades": 1.7}, {"celsius": 600, "log10_per_second": {"r²SCAN+rVV10": 0.7, "HSE06-D3(BJ)": 0.5, "rev-vdW-DF2": 1.8, "RPBE": 2.2}, "spread_in_decades": 1.3}, {"celsius": 800, "log10_per_second": {"r²SCAN+rVV10": 3.1, "HSE06-D3(BJ)": 3.0, "rev-vdW-DF2": 4.1, "RPBE": 4.3}, "spread_in_decades": 1.1}, {"celsius": 1000, "log10_per_second": {"r²SCAN+rVV10": 4.8, "HSE06-D3(BJ)": 4.7, "rev-vdW-DF2": 5.6, "RPBE": 5.8}, "spread_in_decades": 0.9}]}]}, "states": {"about": "All of these are r²SCAN+rVV10's, unless a key names another method. An atom's number is its place in the cell, and a bonded neighbour is any atom within about 1.3 times the sum of the covalent radii, which at a saddle can be a mere contact. Energies count from the surface before the step, with any arriving gas far away. An imaginary wavenumber is from DFT's curvature along a direction that the optimiser's model gave, so its size is a lower limit. Stiff vibrations are the harmonic ones above 1300 cm⁻¹, of the atoms around the reacting bonds alone. Bader's charges are left out where their basins were doubtful, and on a slab with covalent bonds between like atoms, where their signs can mislead. Löwdin's are on another scale, and are too positive by the electrons that their orbitals miss, as their mean shows. Atoms' moments are Hirshfeld's. A slab's gap and edges are those of the whole thin slab at its k-points, surface states and underside included, so they aren't the material's own. Those points omit Γ, so they can overstate even the slab's gap, and serve only to compare states. Where a molecule has no bound empty level, its LUMO is a state of its box. The dipole is the whole cell's, and is positive where its positive end is on top.", "in_order": [{"state": "the surface before the step", "is": "a minimum", "stiff_vibrations_per_cm": [2158, 2165], "bonded_neighbours_Å": {"Si27": "Si59 2.32, Si3 2.34, Si58 2.35", "Si28": "Si59 2.32, Si4 2.34, Si60 2.35"}, "loewdin_charges_e": {"Si27": 0.01, "Si28": 0.01, "mean of all atoms": 0.04}, "moments_muB": {"cell": -2.0, "Si27": -0.59, "Si28": -0.59}, "gap_eV": {"r²SCAN+rVV10": 1.11, "HSE06-D3(BJ)": 1.45}, "band_edges_from_the_vacuum_eV": {"r²SCAN+rVV10": {"highest_filled": -5.06, "lowest_empty": -3.95}, "HSE06-D3(BJ)": {"highest_filled": -5.25, "lowest_empty": -3.8}}, "dipole_e_Å": 0.43}, {"state": "the arriving gas", "is": "a molecule of SiHCl₃", "lengths_Å": {"Si303–H307": 1.47}, "stiff_vibrations_per_cm": [2303], "bonded_neighbours_Å": {"Si303": "H307 1.47, Cl306 2.03, Cl304 2.03, Cl305 2.03", "H307": "Si303 1.47"}, "loewdin_charges_e": {"Si303": 1.09, "H307": -0.08, "mean of all atoms": 0.07}, "homo_lumo_gap_eV": {"r²SCAN+rVV10": 7.45, "HSE06-D3(BJ)": 8.21}}, {"state": "the path's start", "is": "a minimum", "energy_eV": -0.38, "lengths_Å": {"Si303–Si27": 3.98, "H307–Si28": 3.45, "Si303–H307": 1.47}, "stiff_vibrations_per_cm": [2161, 2169, 2287], "bonded_neighbours_Å": {"Si27": "Si59 2.32, Si3 2.34, Si58 2.35", "Si28": "Si59 2.33, Si4 2.34, Si60 2.35", "Si303": "H307 1.47, Cl304 2.03, Cl306 2.03, Cl305 2.03", "H307": "Si303 1.47"}, "loewdin_charges_e": {"Si27": 0.0, "Si28": 0.01, "Si303": 1.05, "H307": -0.1, "mean of all atoms": 0.04}, "moments_muB": {"cell": -2.0, "Si28": -0.57, "Si27": -0.55}, "gap_eV": {"r²SCAN+rVV10": 1.09, "HSE06-D3(BJ)": 1.43}, "dipole_e_Å": 0.32}, {"state": "the saddle", "is": "a saddle", "energy_eV": 0.12, "lengths_Å": {"Si303–Si27": 3.06, "H307–Si28": 2.15, "Si303–H307": 1.58}, "angles_deg": {"H307–Si303–Si27": 63, "Si303–H307–Si28": 158}, "imaginary_wavenumber_per_cm": 474, "stiff_vibrations_per_cm": [1339, 2178, 2185], "bonded_neighbours_Å": {"Si27": "Si59 2.31, Si3 2.34, Si58 2.36", "Si28": "Si59 2.32, Si4 2.35, Si60 2.38", "Si303": "H307 1.58, Cl306 2.05, Cl304 2.05, Cl305 2.08", "H307": "Si303 1.58"}, "loewdin_charges_e": {"Si27": 0.02, "Si28": 0.0, "Si303": 0.94, "H307": -0.08, "mean of all atoms": 0.04}, "moments_muB": {"cell": 0.0, "Si28": 0.32, "Si27": -0.31}, "gap_eV": {"r²SCAN+rVV10": 0.97, "HSE06-D3(BJ)": 1.3}, "dipole_e_Å": 0.15}, {"state": "the path's end", "is": "a minimum", "energy_eV": -2.18, "lengths_Å": {"Si303–Si27": 2.37, "H307–Si28": 1.49, "Si303–H307": 4.11}, "stiff_vibrations_per_cm": [2164, 2172, 2211], "bonded_neighbours_Å": {"Si27": "Si3 2.36, Si303 2.37, Si59 2.38, Si58 2.39", "Si28": "H307 1.49, Si59 2.34, Si4 2.36, Si60 2.36", "Si303": "Cl304 2.05, Cl305 2.05, Cl306 2.05, Si27 2.37", "H307": "Si28 1.49"}, "loewdin_charges_e": {"Si27": -0.04, "Si28": 0.14, "Si303": 0.91, "H307": -0.05, "mean of all atoms": 0.04}, "gap_eV": {"r²SCAN+rVV10": 1.97, "HSE06-D3(BJ)": 2.42}, "dipole_e_Å": 0.24}]}, "structures": {"about": "Positions in Å of the reacting groups and the atoms that hold them, with the vacuum along +z. The slab is periodic in its plane, so two bonded atoms may be printed a cell apart. The minima and saddles are r²SCAN+rVV10's.", "the path's start": "Si3 8.41 15.39 15.01; Si4 10.82 15.39 15.01; Si27 7.76 13.54 13.73; Si28 11.47 13.53 13.74; Si58 5.76 13.48 12.50; Si59 9.62 13.38 12.34; Si60 13.46 13.47 12.50; Si303 9.04 11.24 16.70; Cl304 9.51 9.45 17.54; Cl305 7.05 11.60 16.94; Cl306 10.09 12.72 17.63; H307 9.40 11.24 15.28", "the saddle": "Si3 8.40 15.47 14.97; Si4 10.81 15.43 14.98; Si27 7.80 13.58 13.72; Si28 11.40 13.48 13.81; Si58 5.76 13.46 12.53; Si59 9.63 13.39 12.32; Si60 13.43 13.45 12.55; Si303 8.94 12.05 16.11; Cl304 9.65 10.23 16.73; Cl305 6.88 11.85 16.36; Cl306 9.51 13.37 17.58; H307 9.94 12.38 14.94", "the path's end": "Si3 8.44 15.56 14.97; Si4 10.84 15.44 14.99; Si27 7.73 13.58 13.90; Si28 11.49 13.51 13.80; Si58 5.76 13.47 12.55; Si59 9.59 13.35 12.44; Si60 13.45 13.50 12.49; Si303 7.62 12.24 15.85; Cl304 9.32 11.13 16.13; Cl305 5.95 11.05 15.87; Cl306 7.43 13.33 17.58; H307 11.56 12.32 14.70"}, "notes_on_the_results": {"doubts": ["The total spin changes between the path's start and the saddle. The crossing between the spin states wasn't calculated, and may lie higher or slow the step.", "The program warned of the electronic state or energy of the saddle (changed order)."]}, "run_times": ["relaxations with the learned potential PET-MAD and D3(BJ) (302 atoms): 51 s on 8 vCPUs (AMD EPYC).", "r²SCAN+rVV10 relaxation in our DFT code, with the learned potential PET-MAD choosing the steps, 2 runs (302 atoms): 612 to 679 s each on 16 vCPUs (AMD EPYC).", "a run of our DFT code that needed more memory, 5 runs (302 atoms): 257 to 816 s each on 16 vCPUs (AMD EPYC, Intel Xeon).", "r²SCAN+rVV10 single point in our DFT code, with a search for lower electronic states, 7 runs (302 to 307 atoms): 356 to 860 s each on 32 vCPUs (AMD EPYC, Intel Xeon).", "r²SCAN+rVV10 single point in our DFT code, with a search for lower electronic states (302 atoms): 1,069 s on 16 vCPUs (AMD EPYC).", "search for the step's paths with the learned potential PET-MAD and D3(BJ) (307 atoms): 971 s on 16 vCPUs (Intel Xeon).", "r²SCAN+rVV10 relaxation in our DFT code, with the learned potential PET-MAD choosing the steps, 3 runs (302 to 307 atoms): 429 to 672 s each on 32 vCPUs (AMD EPYC, Intel Xeon).", "r²SCAN+rVV10 relaxation of a molecule in our DFT code, with the learned potential PET-MAD choosing the steps (5 atoms): 15 s on 8 vCPUs (AMD EPYC).", "r²SCAN+rVV10 single point of a molecule in our DFT code, with a search for lower electronic states (5 atoms): 18 s on 8 vCPUs (AMD EPYC).", "r²SCAN+rVV10 search for saddles and their ends in our DFT code, with the learned potential PET-MAD choosing the steps (307 atoms): 3,130 s on 32 vCPUs (AMD EPYC).", "rev-vdW-DF2 single point of a molecule in our DFT code, with a search for lower electronic states (5 atoms): 12 s on 8 vCPUs (AMD EPYC).", "RPBE single point of a molecule in our DFT code, with a search for lower electronic states (5 atoms): 7 s on 8 vCPUs (AMD EPYC).", "HSE06-D3(BJ) single point of a molecule in our DFT code, with a search for lower electronic states (5 atoms): 16 s on 8 vCPUs (AMD EPYC).", "rev-vdW-DF2 single point in our DFT code, with a search for lower electronic states (302 atoms): 524 s on 32 vCPUs (AMD EPYC).", "RPBE single point in our DFT code, with a search for lower electronic states (302 atoms): 738 s on 16 vCPUs (AMD EPYC).", "HSE06-D3(BJ) single point in our DFT code, with a search for lower electronic states (302 atoms): 44 s on one H200.", "rev-vdW-DF2 single points on 3 structures in our DFT code, with a search for lower electronic states (307 atoms): 1,142 s on 32 vCPUs (AMD EPYC).", "RPBE single points on 3 structures in our DFT code, with a search for lower electronic states (307 atoms): 1,201 s on 32 vCPUs (AMD EPYC).", "HSE06-D3(BJ) single points on 3 structures in our DFT code, with a search for lower electronic states (307 atoms): 155 s on one H200.", "r²SCAN+rVV10 force constants by finite differences in our DFT code (307 atoms): 3,681 s on 16 vCPUs (AMD EPYC).", "r²SCAN+rVV10 force constants by finite differences in our DFT code (5 atoms): 65 s on 8 vCPUs (AMD EPYC).", "r²SCAN+rVV10 force constants by finite differences in our DFT code, 3 runs (302 to 307 atoms): 2,759 to 4,657 s each on 32 vCPUs (AMD EPYC)."]}